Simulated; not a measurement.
{"material": "amorphous Ti₇₁Al₂₉ oxide", "nominal_atomic_percent": {"Al": 10.16, "O": 64.97, "Ti": 24.87}, "how_its_cells_were_made": "The learned potential PET-MAD-S 1.6 cooled 6 melts of about 99 atoms (starting temperature 3100 to 3400 K) at 68 to 75 K/ps, with its pressure corrected to DFT's, to 45% of their starting temperature, and then to 300 K in a few ps. VASP, in r²SCAN+rVV10 without spin, then relaxed each glass's atoms and volume at 0 K. Springs kept the hot anions from pairing. So fast a quench leaves more disorder than a real glass has, and the composition may really crystallise or unmix.", "cell": "Number 5 of 6. One cell's values scatter about the glass's.", "atoms_in_the_cell": {"Al": 10, "O": 65, "Ti": 25}, "structure": {"method": "A learned potential's quench, last relaxed in r²SCAN+rVV10 by our DFT code.", "cubic_cell_side_angstrom": 10.39, "positions_angstrom": {"Al": [[5.38, 3.64, 7.82], [6.03, 0.9, 8.42], [1.43, 9.81, 2.92], [1.27, 4.63, 6.07], [6.85, 7.26, 3.73], [6.63, 3.65, 10.37], [6.84, 1.26, 4.96], [5.61, 9.67, 3.68], [10.32, 3.56, 9.55], [10.18, 6.18, 10.04]], "O": [[1.49, 6.65, 10.06], [8.98, 9.15, 5.35], [0.4, 8.4, 7.34], [9.47, 7.07, 1.05], [5.33, 4.21, 6.14], [7.95, 2.59, 0.53], [9.73, 4.63, 0.48], [5.44, 3.09, 1.19], [2.23, 9.35, 9.33], [1.92, 0.29, 1.44], [8.57, 4.05, 3.34], [6.02, 8.3, 2.55], [5.59, 9.87, 7.32], [8.13, 6.88, 6.53], [2.9, 9.37, 3.85], [7.71, 9.85, 0.69], [6.09, 2.58, 9.04], [3.04, 5.58, 1.83], [2.09, 0.79, 7.55], [0.81, 7.64, 4.68], [0.28, 5.13, 8.6], [8.81, 6.68, 9.01], [9.28, 1.26, 2.33], [8.69, 1.69, 4.9], [6.52, 7.81, 10.24], [6.28, 8.38, 5.0], [1.75, 3.58, 9.83], [3.01, 2.62, 2.15], [10.21, 5.67, 6.17], [7.99, 4.17, 6.23], [2.32, 5.84, 7.09], [5.15, 0.46, 4.93], [7.11, 5.13, 1.06], [0.62, 5.6, 2.83], [1.53, 3.2, 7.17], [0.48, 3.21, 5.02], [3.99, 6.93, 4.71], [2.4, 4.85, 4.73], [4.01, 8.56, 0.87], [0.75, 3.14, 2.28], [6.31, 2.65, 3.98], [7.28, 0.0, 3.74], [5.14, 0.37, 2.22], [7.85, 8.9, 8.1], [10.1, 9.23, 2.82], [3.86, 6.32, 9.71], [1.65, 8.01, 2.04], [2.85, 1.52, 5.31], [5.49, 7.11, 7.56], [6.34, 4.91, 8.92], [10.12, 0.82, 7.16], [3.75, 4.04, 8.41], [4.25, 4.05, 3.49], [6.89, 1.59, 6.71], [0.63, 0.67, 4.22], [0.05, 1.85, 10.21], [4.41, 1.75, 7.56], [7.95, 0.92, 8.88], [5.2, 10.37, 9.88], [6.24, 5.66, 4.15], [9.02, 3.41, 8.32], [3.16, 9.05, 6.48], [8.52, 6.8, 3.33], [3.07, 1.55, 10.04], [9.91, 9.57, 9.69]], "Ti": [[8.92, 5.35, 7.42], [5.59, 6.54, 9.24], [0.01, 7.26, 2.78], [4.86, 2.35, 2.58], [2.77, 2.42, 8.39], [2.26, 4.35, 2.91], [3.3, 10.1, 0.08], [2.79, 7.1, 0.91], [3.91, 0.33, 6.34], [7.13, 4.17, 4.68], [4.33, 5.15, 4.9], [6.56, 8.37, 6.83], [1.18, 1.62, 5.87], [8.63, 5.33, 1.83], [9.82, 2.64, 3.54], [5.94, 9.37, 0.92], [8.57, 1.82, 7.46], [2.65, 8.07, 5.06], [8.78, 1.09, 0.46], [1.71, 2.1, 0.91], [2.35, 5.36, 8.77], [0.69, 9.87, 8.31], [9.11, 10.33, 3.93], [8.37, 8.42, 9.68], [9.8, 7.69, 5.99]]}}, "density": {"method": "The volume that VASP's r²SCAN+rVV10 gave after the learned potential's quench.", "known_error": "It was 4% from the measured density (root mean square) in 45 oxide glasses and dense films.", "g_per_cm3": 3.71}, "thermal_conductivity": {"method": "Calculated by the harmonic theory of Allen and Feldman, in r²SCAN+rVV10 without spin, by our plane-wave PAW DFT code. That relaxed the cell's atoms again at its volume, to 0.003 eV/Å, and found its force constants by perturbation theory, at 500 eV and Γ. They were interpolated to 4×4×4 wavevectors, with the long-ranged forces of the Born charges. A mode's diffusivity sums its couplings to the others by the heat flux, and we gave that sum's delta function a Gaussian's standard deviation of 1.3 meV, which is four spacings of the lower half of the modes. The modes have Bose–Einstein statistics, and the structure is frozen at every temperature. Anharmonicity, the long free paths of sound waves, any electrons' heat and a film's interfaces are left out.", "known_error": "It usually reads low, and it failed its check on films. For about 55 bulk oxide glasses at room temperature, it gave a median 0.8 of the measured value, and 0.65 to 1.1 for eight in ten. About a quarter of those were measured as diffusivities, which we multiplied by our own heat capacities. For 19 oxide and nitride films the median was 0.8 too, but that range was 0.5 to 1.6, and it predicted the changes between one laboratory's films no better than assuming none. In–Zn and In–Ga–Zn oxides read 0.45 to 0.75, and no oxide of Hf or Zr could be checked. Other temperatures are nearly unchecked, and the cold values can be much lower still, as Si₃N₄'s was at 100 K.", "at_300_k_w_per_m_k": 1.28, "along_x_y_and_z_at_300_k_w_per_m_k": [1.32, 1.27, 1.25], "by_temperature_w_per_m_k": {"100 K": 0.543, "150 K": 0.818, "200 K": 1.02, "250 K": 1.17, "300 K": 1.28, "400 K": 1.42, "500 K": 1.5, "600 K": 1.55}}, "dielectric_response": {"method": "Perturbation theory in r²SCAN+rVV10 by our DFT code, on a shifted 2×2×2 mesh, with the ions' part from the harmonic modes at Γ. One soft mode can dominate that part in a cell.", "known_error": "These weren't themselves checked against measurements. In 356 oxide cells both constants were a median 2% above those of a method in VASP, whose static constant erred by about 25% against measured oxides. That one was 1.6 to 1.8 times too high for five of nine films with much La or Zr, and only 0.4 to 0.6 of the four highest measured constants, those of Nb₂O₅, SrTa₂O₆, LaLuO₃ and a bismuth borate.", "electronic_dielectric_constant": 4.71, "static_dielectric_constant": 23.8, "mean_born_charges_e": {"Al": 3.31, "O": -2.39, "Ti": 4.9}}, "run_times": ["r²SCAN+rVV10 relaxation, perturbation theory with a field and Allen–Feldman sums in our DFT code (100 atoms): 439 s on 16 vCPUs (AMD EPYC)."]}